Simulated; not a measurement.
{"formula": "Ca2NiPoO6", "space_group": "P2_1/c", "property": "refractive index and optical absorption", "method": {"name": "r²SCAN+U by independent particles, moved to HSE06's gap, without excitons, local fields, phonons or spin–orbit coupling", "program": "dft", "known_error": "We have no test on magnets, and in our tests on 54 other crystals with direct gaps over 1.2 eV, it missed the refractive index measured below the gap by 3% on average."}, "notes": ["In a magnet one shift for all transitions is crude, and those within an ion's own shell, which colour many such crystals, are missing. If p, d or f levels of Po form a band edge, spin–orbit coupling mixes them, which can brighten a weak or forbidden transition, though not one that parity forbids, and can shrink the spread between polarisations.", "The onsets share the error of HSE06's gap. In our tests on 44 magnetic insulators of 3d metals, HSE06 missed the measured gap, mostly an edge of absorption, by 0.7 eV on average, and was usually too wide.", "The remaining notes are on the crystal's structure and ground state.", "Nearly all the compounds of Po from which the hull is built are copies of like elements' compounds, so a missing competing phase is likelier than usual.", "In our tests on oxides of divalent Mn or Ni, the gap in r²SCAN with a U was mostly too narrow, by up to 1.8 eV.", "r²SCAN+U can choose the wrong magnetic order, or give one to a crystal that really has none."], "caution": "Some of these results are doubtful; see the notes after them.", "values": {"refractive_index_at_long_wavelengths": 2.22, "electronic_permittivity": 4.93, "refractive_index_at_589_nm": 2.42, "refractive_index_at_589_nm_by_polarisation": {"at 28° from c": 2.41, "at 61° from a": 2.42, "at 31° from b": 2.44}, "birefringence_at_long_wavelengths": 0.023, "birefringence_at_589_nm": 0.028, "abbe_number": null, "onset_of_direct_absorption_at_1_per_μm_eV": 2.48, "onset_above_band_gap_eV": 0.5, "onset_of_direct_absorption_at_10_per_μm_eV": 2.91, "direct_absorption_at_589_nm_per_μm": 0.086, "efficiency_of_an_ideal_solar_cell_0.5_μm_thick_by_direct_absorption_percent": 11.9}, "structure": {"cell": {"a": 5.505, "b": 5.694, "c": 9.528, "beta": 124.44}, "sites": [["Ca", "4e", 0.2301, 0.0583, 0.7471], ["Ni", "2a", 0, 0, 0], ["Po", "2d", 0.5, 0, 0.5], ["O", "4e", 0.1472, 0.1987, 0.4482], ["O", "4e", 0.2472, 0.7046, 0.4426], ["O", "4e", 0.3571, 0.04, 0.2507]], "relaxed_in": "r²SCAN+U (U = 2.4 eV on Ni)", "starting_structure": "a guess, made by putting other elements into another crystal's structure, with its cell estimated from like compounds, by learned potentials and a fit to DFT's volumes"}, "ground_state": {"method": "r²SCAN+U", "program": "dft", "energy_above_hull_meV_per_atom": 17, "magnetic_order": "antiferromagnetic"}, "notes_on_the_results": {"notes": ["Every transition is moved up by 0.69 eV, which makes the least direct gap 1.98 eV, as in HSE06. That is also its band gap.", "The transition across r²SCAN+U's least direct gap is forbidden or nearly so: its Kane energy 2|p|²/m is under 0.01 eV. The first transition at that point whose mean Kane energy is 1 eV or more lies 0.92 eV higher.", "Direct absorption that is under 1 per μm, but can still matter in a thick piece, begins at the least direct gap of 1.98 eV.", "Some polarisation reaches 1 per μm at 2.43 eV, and at 2.57 eV all of them do, a spread of 0.14 eV. The first polarisation lies at 40° from b and the last at 35° from a, 84° apart.", "Up to 9 eV, the mean ε₂, smoothed by 0.1 eV, has peaks of 5.8 at 3.3 eV, 2.1 at 6.0 eV and 6.6 at 8.0 eV.", "Light of 589 nm lies above the direct gap, so the index there is the real part of a complex one, which we haven't tested and which can change fast with the wavelength. The mean index rises by 0.2507 from 656 to 486 nm, for an Abbe number of 5.7, which doesn't count, since the crystal absorbs at or near those wavelengths.", "Sunlight (AM1.5G) offers 15.0 mA/cm² above the band gap of 1.98 eV, of which a film 500 nm thick on a mirror, with no reflection at its front, absorbs 7.8. With only the radiative loss of a perfect absorber with that gap, a film's efficiency would be 11.9%."]}, "run_times": {"this_property": ["HSE06 single point (40 atoms, 16 k-points, spin-polarised): 79 s on 32 vCPUs (Intel Xeon).", "r²SCAN+U single point with independent-particle optics, 2 runs (40 atoms, 96 k-points, spin-polarised): 2.6 min (1 k-point for the optics, 110 empty bands) and 82 min (170 empty bands, k·p interpolation between the k-points) on 16 vCPUs (AMD EPYC).", "Together these used 23 vCPU-hours."]}}